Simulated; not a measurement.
{"formula": "ZnSe", "space_group": "F-43m", "property": "an insulator's onset of absorption, refractive index and limiting solar efficiency", "method": {"name": "an absorption spectrum, starting from the crystal as relaxed in r²SCAN", "program": "dft", "settings": {"gap": "own", "wavelength": 589, "thickness": 500}, "run_in": "r²SCAN", "by_quantity": ["optical gap: r²SCAN with independent particles and r²SCAN's gap, where absorption reaches 1 per μm", "birefringence: r²SCAN with independent particles and r²SCAN's gap, at long wavelengths; in size", "electronic permittivity: r²SCAN with independent particles and r²SCAN's gap", "refractive index: r²SCAN with independent particles and r²SCAN's gap, at long wavelengths"], "in_general": "Direct transitions are summed as independent particles, usually on r²SCAN's bands, and all are moved by one shift, to the chosen method's least direct gap. Excitons, local fields, phonons and spin–orbit coupling are left out. Abbe numbers are typically a quarter too high, and absorption near the edge is often only half the measured. The DFT code gives the shifted dielectric function and the gap's transitions, from few k-points, since it interpolates by k·p theory. Our own scripts work out the absorption, indices, Kane energy and a film's limiting efficiency under NREL's ASTM G173 spectrum."}, "values": {"photon_energy_at_which_absorption_reaches_1_per_μm_in_eV": 1.9, "height_of_the_onset_of_absorption_above_the_band_gap_in_eV": 0.04, "Kane_energy_of_the_transition_across_the_least_direct_gap_in_eV": 13.09, "spread_of_the_onset_of_absorption_between_polarisations_in_eV": 0, "absorption_coefficient_at_589_nm_in_per_μm": 2.71, "limiting_solar_efficiency_of_a_film_500_nm_thick_in_%": 23.6, "refractive_index_at_589_nm": 2.82, "refractive_index_at_589_nm_if_that_lies_below_the_direct_gap": null, "long-wave_refractive_index_by_independent_particles": 2.56, "electronic_permittivity_by_independent_particles": 6.55, "birefringence_at_589_nm": 0, "birefringence_at_589_nm_if_that_lies_below_the_direct_gap": null, "long-wave_birefringence_by_independent_particles": 0, "Abbe_number": null}, "structure": {"cell": {"a": 5.666}, "sites": [["Zn", "4a", 0, 0, 0], ["Se", "4c", 0.25, 0.25, 0.25]], "relaxed_in": "r²SCAN", "starting_structure": "a measured one from the Crystallography Open Database"}, "notes_on_the_results": {"notes": ["Optical spectrum by independent particles, in the DFT code with r²SCAN, without excitons, local fields, phonons or spin–orbit coupling. The least direct gap is the same as in r²SCAN, 1.86 eV. That is also its band gap.", "The transition across r²SCAN's least direct gap, at Γ, is allowed: its Kane energy 2|p|²/m is 13.09 eV, as a mean over polarisations. That is summed over the 3 transitions within about 0.03 eV of the lowest.", "Averaged over polarisations, absorption reaches 1 per μm (10⁴ cm⁻¹) at 1.90 eV, which is 0.04 eV above the band gap of 1.86 eV, and 10 per μm at 3.32 eV. At 589 nm (2.10 eV) it is 2.7 per μm.", "Up to 9 eV, the mean ε₂ has peaks of 7.1 at 4.1 eV, 20 at 5.8 eV and 9.0 at 7.4 eV.", "With the ions held, the mean permittivity is 6.55 in the static limit, for a long-wave index of 2.56. At 589 nm the refractive index is 2.82. That photon's energy lies above the direct gap, so the index there is the real part of a complex one, and can change fast with the wavelength. The index rises by 0.0360 from 656 to 486 nm, for an Abbe number of 50.6, which doesn't count, since the crystal absorbs at or near those wavelengths.", "Sunlight (AM1.5G) offers 17.9 mA/cm² above the band gap of 1.86 eV, of which a film 500 nm thick on a mirror, with no reflection at its front, absorbs 16.4. With only the radiative loss of a perfect absorber with that gap, the film's efficiency would be 23.6%."]}, "run_times": {"this_calculation": ["r²SCAN single point with independent-particle optics, 2 runs (2 atoms, 7×7×7 k-mesh): 2 s (1 k-point for the optics, 5 empty bands) and 4 s (10 empty bands) on 4 vCPUs (Intel Xeon)."]}}